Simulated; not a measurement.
{"formula": "Ti2Ni9Cu", "space_group": "P4/mmm", "property": "orbital make-up of the electronic states", "method": {"name": "r²SCAN, with Löwdin's projections of the states", "program": "our DFT code", "known_error": "In our tests on 61 crystals, our DFT code and VASP agreed within 0.05 eV on a centre and 1 point on a share nine times in ten, but another choice of orbitals often changes a share by 10 to 60% of itself, and typically moves a centre by 0.1 eV, or by 0.3 for an early metal's d and 0.7 for a metal's p."}, "notes": ["Our DFT code projects the states on free atoms' orbitals, made orthogonal by Löwdin's method, and our own script averages over energy, so counts and shares are approximate.", "A shell's centre is the mean energy of the middle 80% of its filled states, over all its element's atoms, and its marks are the means around their 10% and 90% points. Its count includes its share of the bonds, so a formally empty shell has one too.", "Energies are from the Fermi level, and states are counted down to −12 eV, or −17 for Ti 3d. A shell may have gaps between its marks, so its centre is a mean and needn't be a level. Weight in a distant band can pull a mark far out, and the centre too.", "Densities of states are of both spins, and are converged to about 5%, except beside narrow peaks and in dips. Those at the Fermi level are averaged over about 0.1 eV, so beside a steep edge they take in its tail.", "The rest of the states lies in shells that aren't named, such as most elements' outer s, or in no orbital, as between the atoms. Most metals' empty p shells aren't projected on, so their neighbours' counts and shares take in part of that weight.", "The remaining notes are on the crystal's structure and ground state.", "r²SCAN can give a metal moments that are too large, or that the real one lacks, and can choose the wrong order."], "caution": "The crystal's structure or ground state is in some doubt; see the notes after the results.", "values": {"filled_shells": {"Ti 3d": {"electrons_per_atom": 3.0, "centre_eV": -2.77, "lower_mark_eV": -4.7, "upper_mark_eV": -0.8}, "Ni 3d": {"electrons_per_atom": 8.8, "centre_eV": -2.08, "lower_mark_eV": -3.9, "upper_mark_eV": -0.7}, "Cu 3d": {"electrons_per_atom": 9.7, "centre_eV": -2.83, "lower_mark_eV": -4.3, "upper_mark_eV": -1.0}}, "states_at_the_fermi_level_per_eV_per_atom": 0.63, "mean_states_per_eV_per_atom_in_ranges_from_the_fermi_level": {"−1.5 to 0 eV": 1.78, "−0.3 to 0 eV": 0.84, "0 to 0.3 eV": 0.57, "0 to 1.5 eV": 0.78}, "shares_at_the_fermi_level_percent": {"Ni 3d": 74, "Ti 3d": 9, "Cu 3d": 5, "the rest": 13}, "states_at_the_fermi_level_per_eV_per_atom_of_its_element": {"Ti 3d": 0.34, "Ni 3d": 0.62, "Cu 3d": 0.35}}, "structure": {"cell": {"a": 3.554, "c": 10.609}, "sites": [["Ti", "2g", 0, 0, 0.3281], ["Ni", "1c", 0.5, 0.5, 0], ["Ni", "2e", 0, 0.5, 0.5], ["Ni", "2h", 0.5, 0.5, 0.3327], ["Ni", "4i", 0, 0.5, 0.1632], ["Cu", "1a", 0, 0, 0]], "relaxed_in": "r²SCAN", "starting_structure": "a calculated one from the Alexandria database"}, "ground_state": {"method": "r²SCAN", "program": "our DFT code", "energy_above_hull_meV_per_atom": 29, "magnetic_order": "ferromagnetic", "kind_of_order_is_decided_in_this_method": false}, "notes_on_the_results": {"notes": ["Within 1.5 eV of the Fermi level the density of states, per eV and atom and averaged over about 0.1 eV, is highest (2.60) at −1.35 eV. Within 1.5 eV of the Fermi level it is lowest (0.11) at +0.55 eV.", "The remaining notes are on the crystal's structure and ground state.", "The magnetic order is undecided, since the lowest states are too close to rank with confidence."]}, "run_times": {"this_property": ["Our DFT code, r²SCAN single point with density of states (12 atoms, 400 k-points, 2,527-point k-mesh for the density of states, spin-polarised): 68 s on 16 vCPUs (AMD EPYC)."]}}